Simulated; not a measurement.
{"formula": "Rb2ZnO2", "space_group": "P2_1/c", "property": "electric field gradients and quadrupole couplings", "method": {"name": "r²SCAN", "program": "dft", "known_error": "In our tests on 74 crystals, 83 quadrupole couplings of various elements lay typically 10% from the measured ones, and within 25% four times in five, though small ones can be far off."}, "notes": ["The gradients are for atoms at rest. Vzz is the tensor's principal value of largest size. A coupling is the size of eQVzz/h, for the isotope's tabulated quadrupole moment Q (Stone, IAEA, INDC(NDS)-0833, 2021). A site's number counts its element's sites in the structure's order.", "The remaining notes are on the crystal's structure and ground state.", "The gap of an oxide of Zn, Cd, In or tetravalent Sn in r²SCAN is often half the real one."], "caution": "Some of these results are doubtful; see the notes after them.", "values": {"sites": {"Rb1": {"Vzz_1e21_V_per_m2": 7.05, "asymmetry": 0.66, "isotope": "87Rb", "quadrupole_coupling_size_MHz": 22.8, "highest_NQR_line_MHz": 12.2}, "Rb2": {"Vzz_1e21_V_per_m2": -7.79, "asymmetry": 0.69, "isotope": "87Rb", "quadrupole_coupling_size_MHz": 25.1, "highest_NQR_line_MHz": 13.5}, "Rb3": {"Vzz_1e21_V_per_m2": 6.72, "asymmetry": 0.92, "isotope": "87Rb", "quadrupole_coupling_size_MHz": 21.7, "highest_NQR_line_MHz": 12.3}, "Rb4": {"Vzz_1e21_V_per_m2": 8.22, "asymmetry": 0.25, "isotope": "87Rb", "quadrupole_coupling_size_MHz": 26.5, "highest_NQR_line_MHz": 13.4}, "Zn1": {"Vzz_1e21_V_per_m2": -4.26, "asymmetry": 0.6, "Vzz_axis": "at 44° to its shortest bond (to O)", "isotope": "67Zn", "quadrupole_coupling_size_MHz": 12.6, "highest_NQR_line_MHz": 3.55}, "Zn2": {"Vzz_1e21_V_per_m2": 19.4, "asymmetry": 0.39, "Vzz_axis": "at 88° to its shortest bond (to O)", "isotope": "67Zn", "quadrupole_coupling_size_MHz": 57.3, "highest_NQR_line_MHz": 16.7}, "O1": {"Vzz_1e21_V_per_m2": -3.39, "asymmetry": 0.89, "isotope": "17O", "quadrupole_coupling_size_MHz": 2.1, "highest_NQR_line_MHz": 0.566}, "O2": {"Vzz_1e21_V_per_m2": -4.18, "asymmetry": 0.26, "isotope": "17O", "quadrupole_coupling_size_MHz": 2.59, "highest_NQR_line_MHz": 0.766}, "O3": {"Vzz_1e21_V_per_m2": 3.53, "asymmetry": 0.76, "isotope": "17O", "quadrupole_coupling_size_MHz": 2.19, "highest_NQR_line_MHz": 0.602}, "O4": {"Vzz_1e21_V_per_m2": 6.67, "asymmetry": 0.04, "isotope": "17O", "quadrupole_coupling_size_MHz": 4.13, "highest_NQR_line_MHz": 1.24}}}, "structure": {"cell": {"a": 9.543, "b": 6.313, "c": 15.943, "beta": 118.94}, "sites": [["Rb", "4e", 0.0652, 0.0652, 0.1198], ["Rb", "4e", 0.1809, 0.5842, 0.2609], ["Rb", "4e", 0.3583, 0.6778, 0.5273], ["Rb", "4e", 0.4191, 0.133, 0.663], ["Zn", "4e", 0.0873, 0.0528, 0.4597], ["Zn", "4e", 0.2572, 0.1254, 0.3693], ["O", "4e", 0.1164, 0.603, 0.8583], ["O", "4e", 0.1342, 0.6319, 0.0721], ["O", "4e", 0.2416, 0.2215, 0.9705], ["O", "4e", 0.358, 0.1909, 0.2999]], "relaxed_in": "r²SCAN", "starting_structure": "a measured one from the Crystallography Open Database"}, "ground_state": {"method": "r²SCAN", "program": "dft", "energy_above_hull_meV_per_atom": 0, "magnetic_order": "none"}, "notes_on_the_results": {"notes": ["Where the asymmetry is near 1, Vzz's sign and axis say little."]}, "run_times": {"this_property": ["r²SCAN single point with electric field gradients (40 atoms, 48 k-points): 24 s on 16 vCPUs (AMD EPYC)."]}}